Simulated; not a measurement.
{"material": "amorphous Hf₀.₆Mg₀.₄O₁.₃₇N₀.₁₅ on 4H-SiC", "family": "amorphous insulators on GaN and silicon carbide", "design": {"channel": "4H-SiC", "host": "Hf", "guest": "Mg", "share": 0.4, "nitrogen": 0.1}, "what": "one periodic stack of partly crystallised Hf₀.₆Mg₀.₄O₁.₃₇N₀.₁₅ and 4H-SiC(0001), with two interfaces", "formula": "Hf24Mg16C120H24N8O64Si120", "method": "Quenched from the melt with the learned potential PET-MAD, and partly relaxed in r²SCAN with the channel's inner planes held. The barriers use this stack's line-up, HSE06 edges for the channel, and dielectric-dependent PBE0 edges for the vibrating glass. The channel is two mirrored halves, whose backs are capped with hydrogen and face each other across a gap.", "check_against_measurements": {"summary": "Barriers for holes were compared with 18 photoemission values from three groups, mostly of simple oxides on GaN. A change of insulator within one group's values was 0.63 eV off, against 1.03 eV for predicting no change, but among the metal oxides alone it was hardly better than predicting no change. Barriers for electrons failed the same check (1.6 eV off, no better than no change), and oxynitrides, the interface's own dipole and the other properties are unchecked.", "properties": {"barrier for holes": {"bar": "missed, with an error in a change of 0.63 eV, where 0.5 was allowed and predicting no change gives 1.03", "least_change_taken_as_resolved": "0.65 eV"}}, "failed": {"barrier for electrons": "an error in a change of 1.63 eV, against a bar of 0.50 and 1.60 for predicting no change"}}, "known_limit": "Against 12 measured cases on GaN and SiC, ten of this method's conduction edges were within about 0.8 eV, as often high as low. MgO's was about 3 eV too low, and that of an oxide of Al and Ti 1.5 eV too high. So a change in the barrier for electrons between insulators was no better than predicting none.", "caveats": ["By our own rule, a cell is partly crystallised if its cations' strongest Bragg peak is over half a perfect crystal's. Glassy ones have 0.15 to 0.4 of it, and some lie between.", "The hybrid's gaps of these glasses can miss those of real films by about 2 eV either way. Silica's is 9.9 eV against a measured 8.9 (Afanas'ev and Stesmans, 2000), and MgO's barriers on GaN are 2.3 eV for holes and 0.1 for electrons, against a measured 1.2 and 2.8 (Supardan and colleagues, 2019)."], "against_photoemission": "This very pair wasn't compared. In the check's HfO₂ on 4H-SiC, the insulator's conduction edge over the channel's valence edge is 0.23 eV above one group's measured value, and the barrier for holes is 0.57 eV above one group's measured value. Nitrogen moves the valence edge, and this design may miss by another amount.", "quench_ps": 13.8, "partly_crystallised": true, "strongest_bragg_peak_of_the_cations": 0.579, "barriers_ev": {"electrons": 0.701, "holes": 1.587}, "r2scan_gap_at_one_k_point_ev": 3.061, "largest_force_left_ev_angstrom": 0.114, "structure_from_learned_potential": {"lattice_angstrom": [[9.228, 5.328, 0.0], [-9.228, 5.328, 0.0], [0.0, 0.0, 43.457]], "sites_fractional": [["Si", 0.0007, 0.5037, 0.6303], ["Si", 0.1702, 0.8375, 0.6318], ["Si", 0.9982, 0.0022, 0.6323], ["Si", 0.1659, 0.3332, 0.6324], ["Si", 0.3316, 0.666, 0.6292], ["Si", 0.3351, 0.1681, 0.6322], ["Si", 0.5027, 0.5018, 0.6307], ["Si", 0.6687, 0.836, 0.6304], ["Si", 0.5035, 0.0047, 0.631], ["Si", 0.6671, 0.3354, 0.6294], ["Si", 0.8347, 0.6685, 0.6293], ["Si", 0.8363, 0.1695, 0.6311], ["C", 0.1671, 0.6702, 0.616], ["C", 0.3355, 0.0028, 0.6171], ["C", 0.1672, 0.1668, 0.6176], ["C", 0.3342, 0.4995, 0.6165], ["C", 0.5007, 0.8353, 0.6168], ["C", 0.4992, 0.334, 0.6162], ["C", 0.6676, 0.6685, 0.6161], ["C", 0.8339, 0.0021, 0.6162], ["C", 0.6692, 0.1689, 0.6162], ["C", 0.8343, 0.502, 0.6156], ["C", 0.0025, 0.8367, 0.6173], ["C", 0.0018, 0.3365, 0.6167], ["Si", 0.1665, 0.6674, 0.5726], ["Si", 0.3335, 0.0006, 0.5731], ["Si", 0.1667, 0.1666, 0.5735], ["Si", 0.3332, 0.4993, 0.5728], ["Si", 0.5002, 0.8339, 0.5728], ["Si", 0.4992, 0.3331, 0.5727], ["Si", 0.6666, 0.6669, 0.5725], ["Si", 0.8336, 0.0005, 0.5728], ["Si", 0.6671, 0.1668, 0.5727], ["Si", 0.8336, 0.5002, 0.5723], ["Si", 0.0008, 0.8344, 0.5731], ["Si", 0.0004, 0.3338, 0.573], ["C", 0.1667, 0.5, 0.5583], ["C", 0.3333, 0.8333, 0.5583], ["C", 0.1667, 1.0, 0.5583], ["C", 0.3333, 0.3333, 0.5583], ["C", 0.5, 0.6667, 0.5583], ["C", 0.5, 0.1667, 0.5583], ["C", 0.6667, 0.5, 0.5583], ["C", 0.8333, 0.8333, 0.5583], ["C", 0.6667, 1.0, 0.5583], ["C", 0.8333, 0.3333, 0.5583], ["C", 0.0, 0.6667, 0.5583], ["C", 0.0, 0.1667, 0.5583], ["Si", 0.1667, 0.5, 0.5147], ["Si", 0.3333, 0.8333, 0.5147], ["Si", 0.1667, 1.0, 0.5147], ["Si", 0.3333, 0.3333, 0.5147], ["Si", 0.5, 0.6667, 0.5147], ["Si", 0.5, 0.1667, 0.5147], ["Si", 0.6667, 0.5, 0.5147], ["Si", 0.8333, 0.8333, 0.5147], ["Si", 0.6667, 1.0, 0.5147], ["Si", 0.8333, 0.3333, 0.5147], ["Si", 0.0, 0.6667, 0.5147], ["Si", 0.0, 0.1667, 0.5147], ["C", 0.1667, 0.6667, 0.5002], ["C", 0.3333, 0.0, 0.5002], ["C", 0.1667, 0.1667, 0.5002], ["C", 0.3333, 0.5, 0.5002], ["C", 0.5, 0.8333, 0.5002], ["C", 0.5, 0.3333, 0.5002], ["C", 0.6667, 0.6667, 0.5002], ["C", 0.8333, 0.0, 0.5002], ["C", 0.6667, 0.1667, 0.5002], ["C", 0.8333, 0.5, 0.5002], ["C", 0.0, 0.8333, 0.5002], ["C", 0.0, 0.3333, 0.5002], ["Si", 0.1667, 0.6667, 0.4568], ["Si", 0.3333, 0.0, 0.4568], ["Si", 0.1667, 0.1667, 0.4568], ["Si", 0.3333, 0.5, 0.4568], ["Si", 0.5, 0.8333, 0.4568], ["Si", 0.5, 0.3333, 0.4568], ["Si", 0.6667, 0.6667, 0.4568], ["Si", 0.8333, 0.0, 0.4568], ["Si", 0.6667, 0.1667, 0.4568], ["Si", 0.8333, 0.5, 0.4568], ["Si", 0.0, 0.8333, 0.4568], ["Si", 0.0, 0.3333, 0.4568], ["C", 1.0, 0.5, 0.4424], ["C", 0.1667, 0.8333, 0.4424], ["C", 0.0, 0.0, 0.4424], ["C", 0.1667, 0.3333, 0.4424], ["C", 0.3333, 0.6667, 0.4424], ["C", 0.3333, 0.1667, 0.4424], ["C", 0.5, 0.5, 0.4424], ["C", 0.6667, 0.8333, 0.4424], ["C", 0.5, 1.0, 0.4424], ["C", 0.6667, 0.3333, 0.4424], ["C", 0.8333, 0.6667, 0.4424], ["C", 0.8333, 0.1667, 0.4424], ["Si", 1.0, 0.5, 0.3989], ["Si", 0.1667, 0.8333, 0.3989], ["Si", 0.0, 0.0, 0.3989], ["Si", 0.1667, 0.3333, 0.3989], ["Si", 0.3333, 0.6667, 0.3989], ["Si", 0.3333, 0.1667, 0.3989], ["Si", 0.5, 0.5, 0.3989], ["Si", 0.6667, 0.8333, 0.3989], ["Si", 0.5, 1.0, 0.3989], ["Si", 0.6667, 0.3333, 0.3989], ["Si", 0.8333, 0.6667, 0.3989], ["Si", 0.8333, 0.1667, 0.3989], ["C", 0.1667, 0.6667, 0.3843], ["C", 0.3333, 0.0, 0.3843], ["C", 0.1667, 0.1667, 0.3843], ["C", 0.3333, 0.5, 0.3843], ["C", 0.5, 0.8333, 0.3843], ["C", 0.5, 0.3333, 0.3843], ["C", 0.6667, 0.6667, 0.3843], ["C", 0.8333, 0.0, 0.3843], ["C", 0.6667, 0.1667, 0.3843], ["C", 0.8333, 0.5, 0.3843], ["C", 0.0, 0.8333, 0.3843], ["C", 0.0, 0.3333, 0.3843], ["H", 0.1667, 0.6667, 0.3597], ["H", 0.3333, 0.0, 0.3597], ["H", 0.1667, 0.1667, 0.3597], ["H", 0.3333, 0.5, 0.3597], ["H", 0.5, 0.8333, 0.3597], ["H", 0.5, 0.3333, 0.3597], ["H", 0.6667, 0.6667, 0.3597], ["H", 0.8333, 0.0, 0.3597], ["H", 0.6667, 0.1667, 0.3597], ["H", 0.8333, 0.5, 0.3597], ["H", 0.0, 0.8333, 0.3597], ["H", 0.0, 0.3333, 0.3597], ["Si", 0.9955, 0.4985, 0.9987], ["Si", 0.1632, 0.8342, 0.0001], ["Si", 0.9984, 0.001, 0.9995], ["Si", 0.1639, 0.3333, 0.0006], ["Si", 0.3314, 0.67, 0.0005], ["Si", 0.3316, 0.1707, 0.9985], ["Si", 0.4994, 0.5011, 0.0005], ["Si", 0.6631, 0.8353, 0.9996], ["Si", 0.4979, 0.0019, 0.0], ["Si", 0.6633, 0.3345, 0.9992], ["Si", 0.8325, 0.6686, 0.0002], ["Si", 0.8304, 0.1663, 0.0004], ["C", 0.1645, 0.6678, 0.0141], ["C", 0.3308, 0.0026, 0.0133], ["C", 0.1646, 0.1666, 0.014], ["C", 0.3322, 0.502, 0.0138], ["C", 0.4982, 0.8349, 0.0145], ["C", 0.4976, 0.3343, 0.0142], ["C", 0.6653, 0.6689, 0.0138], ["C", 0.8311, 0.9987, 0.0141], ["C", 0.6642, 0.1684, 0.014], ["C", 0.83, 0.5011, 0.014], ["C", 0.9979, 0.8349, 0.0143], ["C", 0.998, 0.3332, 0.0148], ["Si", 0.1663, 0.6668, 0.0577], ["Si", 0.3329, 0.0007, 0.0575], ["Si", 0.1662, 0.1663, 0.0578], ["Si", 0.333, 0.5003, 0.0579], ["Si", 0.4999, 0.8337, 0.0581], ["Si", 0.4996, 0.3333, 0.0578], ["Si", 0.6666, 0.6671, 0.0579], ["Si", 0.8331, 0.9996, 0.0578], ["Si", 0.6663, 0.1673, 0.0577], ["Si", 0.8327, 0.5, 0.0576], ["Si", 0.9996, 0.8335, 0.058], ["Si", 0.9996, 0.3334, 0.0579], ["C", 0.1667, 0.5, 0.0723], ["C", 0.3333, 0.8333, 0.0723], ["C", 0.1667, 1.0, 0.0723], ["C", 0.3333, 0.3333, 0.0723], ["C", 0.5, 0.6667, 0.0723], ["C", 0.5, 0.1667, 0.0723], ["C", 0.6667, 0.5, 0.0723], ["C", 0.8333, 0.8333, 0.0723], ["C", 0.6667, 1.0, 0.0723], ["C", 0.8333, 0.3333, 0.0723], ["C", 0.0, 0.6667, 0.0723], ["C", 0.0, 0.1667, 0.0723], ["Si", 0.1667, 0.5, 0.1159], ["Si", 0.3333, 0.8333, 0.1159], ["Si", 0.1667, 1.0, 0.1159], ["Si", 0.3333, 0.3333, 0.1159], ["Si", 0.5, 0.6667, 0.1159], ["Si", 0.5, 0.1667, 0.1159], ["Si", 0.6667, 0.5, 0.1159], ["Si", 0.8333, 0.8333, 0.1159], ["Si", 0.6667, 1.0, 0.1159], ["Si", 0.8333, 0.3333, 0.1159], ["Si", 0.0, 0.6667, 0.1159], ["Si", 0.0, 0.1667, 0.1159], ["C", 0.1667, 0.6667, 0.1304], ["C", 0.3333, 0.0, 0.1304], ["C", 0.1667, 0.1667, 0.1304], ["C", 0.3333, 0.5, 0.1304], ["C", 0.5, 0.8333, 0.1304], ["C", 0.5, 0.3333, 0.1304], ["C", 0.6667, 0.6667, 0.1304], ["C", 0.8333, 0.0, 0.1304], ["C", 0.6667, 0.1667, 0.1304], ["C", 0.8333, 0.5, 0.1304], ["C", 0.0, 0.8333, 0.1304], ["C", 0.0, 0.3333, 0.1304], ["Si", 0.1667, 0.6667, 0.1738], ["Si", 0.3333, 0.0, 0.1738], ["Si", 0.1667, 0.1667, 0.1738], ["Si", 0.3333, 0.5, 0.1738], ["Si", 0.5, 0.8333, 0.1738], ["Si", 0.5, 0.3333, 0.1738], ["Si", 0.6667, 0.6667, 0.1738], ["Si", 0.8333, 0.0, 0.1738], ["Si", 0.6667, 0.1667, 0.1738], ["Si", 0.8333, 0.5, 0.1738], ["Si", 0.0, 0.8333, 0.1738], ["Si", 0.0, 0.3333, 0.1738], ["C", 1.0, 0.5, 0.1882], ["C", 0.1667, 0.8333, 0.1882], ["C", 0.0, 0.0, 0.1882], ["C", 0.1667, 0.3333, 0.1882], ["C", 0.3333, 0.6667, 0.1882], ["C", 0.3333, 0.1667, 0.1882], ["C", 0.5, 0.5, 0.1882], ["C", 0.6667, 0.8333, 0.1882], ["C", 0.5, 1.0, 0.1882], ["C", 0.6667, 0.3333, 0.1882], ["C", 0.8333, 0.6667, 0.1882], ["C", 0.8333, 0.1667, 0.1882], ["Si", 1.0, 0.5, 0.2318], ["Si", 0.1667, 0.8333, 0.2318], ["Si", 0.0, 0.0, 0.2318], ["Si", 0.1667, 0.3333, 0.2318], ["Si", 0.3333, 0.6667, 0.2318], ["Si", 0.3333, 0.1667, 0.2318], ["Si", 0.5, 0.5, 0.2318], ["Si", 0.6667, 0.8333, 0.2318], ["Si", 0.5, 1.0, 0.2318], ["Si", 0.6667, 0.3333, 0.2318], ["Si", 0.8333, 0.6667, 0.2318], ["Si", 0.8333, 0.1667, 0.2318], ["C", 0.1667, 0.6667, 0.2463], ["C", 0.3333, 0.0, 0.2463], ["C", 0.1667, 0.1667, 0.2463], ["C", 0.3333, 0.5, 0.2463], ["C", 0.5, 0.8333, 0.2463], ["C", 0.5, 0.3333, 0.2463], ["C", 0.6667, 0.6667, 0.2463], ["C", 0.8333, 0.0, 0.2463], ["C", 0.6667, 0.1667, 0.2463], ["C", 0.8333, 0.5, 0.2463], ["C", 0.0, 0.8333, 0.2463], ["C", 0.0, 0.3333, 0.2463], ["H", 0.1667, 0.6667, 0.2709], ["H", 0.3333, 0.0, 0.2709], ["H", 0.1667, 0.1667, 0.2709], ["H", 0.3333, 0.5, 0.2709], ["H", 0.5, 0.8333, 0.2709], ["H", 0.5, 0.3333, 0.2709], ["H", 0.6667, 0.6667, 0.2709], ["H", 0.8333, 0.0, 0.2709], ["H", 0.6667, 0.1667, 0.2709], ["H", 0.8333, 0.5, 0.2709], ["H", 0.0, 0.8333, 0.2709], ["H", 0.0, 0.3333, 0.2709], ["O", 0.3237, 0.6565, 0.667], ["Mg", 0.1553, 0.6617, 0.941], ["O", 0.8396, 0.1711, 0.6688], ["Hf", 0.2581, 0.7631, 0.7596], ["O", 0.5792, 0.7385, 0.854], ["Hf", 0.4951, 0.7375, 0.6986], ["O", 0.3104, 0.8197, 0.9057], ["O", 0.7651, 0.1101, 0.7272], ["O", 0.8295, 0.8428, 0.9112], ["O", 0.4875, 0.6653, 0.9126], ["O", 0.5413, 0.4599, 0.7914], ["O", 0.3432, 0.5313, 0.7173], ["Mg", 0.8299, 0.8222, 0.695], ["O", 0.9149, 0.9465, 0.8448], ["O", 0.1783, 0.8445, 0.6703], ["O", 0.6612, 0.9861, 0.9049], ["Mg", 0.789, 0.4794, 0.8691], ["Mg", 0.0146, 0.6898, 0.6952], ["O", 0.6291, 0.2992, 0.847], ["O", 0.1203, 0.3254, 0.8391], ["O", 0.1478, 0.8268, 0.9621], ["Mg", 0.8893, 0.5901, 0.7649], ["N", 0.4118, 0.8398, 0.7218], ["O", 0.5847, 0.7259, 0.7923], ["O", 0.4313, 0.889, 0.785], ["Mg", 0.4753, 0.8258, 0.8243], ["O", 0.0093, 0.6699, 0.908], ["O", 0.9949, 0.4941, 0.8493], ["Hf", 0.6411, 0.6279, 0.8244], ["O", 0.2912, 0.133, 0.8483], ["O", 0.8207, 0.6538, 0.8461], ["N", 0.626, 0.7341, 0.7327], ["O", 0.6681, 0.34, 0.6669], ["Mg", 0.1899, 0.0722, 0.7602], ["Mg", 0.8604, 0.2966, 0.7527], ["Hf", 0.5696, 0.3022, 0.7569], ["O", 0.3339, 0.1886, 0.9607], ["O", 0.5029, 0.5063, 0.9619], ["O", 0.8348, 0.6677, 0.6675], ["Mg", 0.9922, 0.323, 0.9435], ["O", 0.3476, 0.3642, 0.9092], ["Hf", 0.9665, 0.1457, 0.7044], ["Mg", 0.8283, 0.4729, 0.9342], ["O", 0.4941, 0.9909, 0.9625], ["O", 0.8249, 0.3333, 0.897], ["O", 0.0077, 0.5218, 0.6682], ["O", 0.512, 0.4998, 0.669], ["Mg", 0.169, 0.1828, 0.9313], ["O", 0.9831, 0.3071, 0.789], ["Hf", 0.6552, 0.1464, 0.8728], ["Mg", 0.5839, 0.9865, 0.752], ["Hf", 0.9408, 0.127, 0.8151], ["O", 0.0778, 0.6478, 0.7897], ["O", 0.8322, 0.1589, 0.9633], ["Mg", 0.7592, 0.9154, 0.8731], ["O", 0.022, 0.336, 0.7247], ["O", 0.4639, 0.4558, 0.8465], ["O", 0.0006, 0.9995, 0.9607], ["Hf", 0.4692, 0.5642, 0.7588], ["O", 0.1464, 0.8298, 0.8519], ["N", 0.8205, 0.1366, 0.8517], ["N", 0.1613, 0.3298, 0.672], ["O", 0.6528, 0.3382, 0.9614], ["Hf", 0.9952, 0.3116, 0.8765], ["N", 0.6714, 0.4978, 0.9088], ["O", 0.1821, 0.1915, 0.7261], ["N", 0.5123, 0.4188, 0.7289], ["O", 0.9164, 0.9629, 0.7288], ["O", 0.9795, 0.9987, 0.6699], ["Hf", 0.6652, 0.6565, 0.931], ["O", 0.7504, 0.3731, 0.7217], ["Hf", 0.3292, 0.3275, 0.6977], ["O", 0.7722, 0.0105, 0.7863], ["O", 0.5094, 0.0161, 0.6689], ["Hf", 0.0132, 0.8437, 0.93], ["Hf", 0.3757, 0.5425, 0.875], ["O", 0.3888, 0.1799, 0.7838], ["Hf", 0.1216, 0.493, 0.8089], ["N", 0.991, 0.4929, 0.9604], ["Hf", 0.4978, 0.3138, 0.9279], ["Hf", 0.3499, 0.9754, 0.7025], ["Hf", 0.4543, 0.2782, 0.8254], ["Hf", 0.7926, 0.8581, 0.7645], ["O", 0.2872, 0.5738, 0.7772], ["O", 0.0341, 0.0035, 0.7921], ["O", 0.4876, 0.1533, 0.9021], ["Mg", 0.8325, 0.0154, 0.936], ["O", 0.2931, 0.6389, 0.8433], ["O", 0.1676, 0.3334, 0.9625], ["O", 0.3409, 0.1698, 0.671], ["O", 0.8348, 0.7207, 0.7902], ["O", 0.2129, 0.9165, 0.7403], ["Mg", 0.3224, 0.4982, 0.9398], ["Hf", 0.6901, 0.4948, 0.6992], ["Hf", 0.9896, 0.8353, 0.8252], ["O", 0.8546, 0.6646, 0.7238], ["O", 0.1652, 0.0101, 0.908], ["Hf", 0.1481, 0.6544, 0.875], ["O", 0.3341, 0.6755, 0.9615], ["N", 0.1814, 0.5053, 0.8995], ["Mg", 0.6892, 0.1911, 0.6945], ["O", 0.1093, 0.6276, 0.7257], ["O", 0.5106, 0.1276, 0.729], ["O", 0.7574, 0.3824, 0.7785], ["O", 0.4722, 0.9811, 0.854], ["Hf", 0.1466, 0.498, 0.698], ["O", 0.656, 0.8359, 0.9607], ["Hf", 0.3097, 0.002, 0.877], ["O", 0.668, 0.83, 0.6686], ["O", 0.9962, 0.1871, 0.9114], ["O", 0.8322, 0.6791, 0.9613], ["Hf", 0.4886, 0.8585, 0.9309]]}, "structure_after_r2scan": {"lattice_angstrom": [[9.228, 5.328, 0.0], [-9.228, 5.328, 0.0], [0.0, 0.0, 43.457]], "sites_fractional": [["Si", 0.0005, 0.5019, 0.6303], ["Si", 0.1699, 0.8357, 0.6318], ["Si", 0.998, 0.0002, 0.6319], ["Si", 0.1653, 0.3311, 0.6324], ["Si", 0.331, 0.6638, 0.6294], ["Si", 0.3348, 0.1665, 0.6317], ["Si", 0.5025, 0.5004, 0.6307], ["Si", 0.6684, 0.8341, 0.6302], ["Si", 0.5031, 0.0027, 0.631], ["Si", 0.6667, 0.3337, 0.6295], ["Si", 0.8342, 0.6666, 0.6292], ["Si", 0.8357, 0.1679, 0.631], ["C", 0.167, 0.6686, 0.6161], ["C", 0.3352, 0.0009, 0.617], ["C", 0.1669, 0.1653, 0.6174], ["C", 0.3339, 0.498, 0.6166], ["C", 0.5001, 0.8334, 0.6169], ["C", 0.4994, 0.333, 0.6161], ["C", 0.6676, 0.6672, 0.616], ["C", 0.8335, 0.0006, 0.6161], ["C", 0.6687, 0.1674, 0.6162], ["C", 0.834, 0.5004, 0.6156], ["C", 0.0023, 0.8349, 0.6172], ["C", 0.0013, 0.3349, 0.6166], ["Si", 0.1665, 0.6672, 0.5727], ["Si", 0.3334, 0.0002, 0.5731], ["Si", 0.1666, 0.1664, 0.5734], ["Si", 0.3331, 0.499, 0.573], ["Si", 0.5001, 0.8336, 0.5729], ["Si", 0.4992, 0.3329, 0.5728], ["Si", 0.6665, 0.6666, 0.5726], ["Si", 0.8334, 0.0002, 0.5728], ["Si", 0.6671, 0.1666, 0.5728], ["Si", 0.8336, 0.4999, 0.5724], ["Si", 0.0008, 0.834, 0.5731], ["Si", 0.0004, 0.3336, 0.5731], ["C", 0.1667, 0.5, 0.5583], ["C", 0.3333, 0.8333, 0.5583], ["C", 0.1667, 1.0, 0.5583], ["C", 0.3333, 0.3333, 0.5583], ["C", 0.5, 0.6667, 0.5583], ["C", 0.5, 0.1667, 0.5583], ["C", 0.6667, 0.5, 0.5583], ["C", 0.8333, 0.8333, 0.5583], ["C", 0.6667, 1.0, 0.5583], ["C", 0.8333, 0.3333, 0.5583], ["C", 0.0, 0.6667, 0.5583], ["C", 0.0, 0.1667, 0.5583], ["Si", 0.1667, 0.5, 0.5147], ["Si", 0.3333, 0.8333, 0.5147], ["Si", 0.1667, 1.0, 0.5147], ["Si", 0.3333, 0.3333, 0.5147], ["Si", 0.5, 0.6667, 0.5147], ["Si", 0.5, 0.1667, 0.5147], ["Si", 0.6667, 0.5, 0.5147], ["Si", 0.8333, 0.8333, 0.5147], ["Si", 0.6667, 1.0, 0.5147], ["Si", 0.8333, 0.3333, 0.5147], ["Si", 0.0, 0.6667, 0.5147], ["Si", 0.0, 0.1667, 0.5147], ["C", 0.1667, 0.6667, 0.5002], ["C", 0.3333, 0.0, 0.5002], ["C", 0.1667, 0.1667, 0.5002], ["C", 0.3333, 0.5, 0.5002], ["C", 0.5, 0.8333, 0.5002], ["C", 0.5, 0.3333, 0.5002], ["C", 0.6667, 0.6667, 0.5002], ["C", 0.8333, 0.0, 0.5002], ["C", 0.6667, 0.1667, 0.5002], ["C", 0.8333, 0.5, 0.5002], ["C", 0.0, 0.8333, 0.5002], ["C", 0.0, 0.3333, 0.5002], ["Si", 0.1667, 0.6667, 0.4568], ["Si", 0.3333, 0.0, 0.4568], ["Si", 0.1667, 0.1667, 0.4568], ["Si", 0.3333, 0.5, 0.4568], ["Si", 0.5, 0.8333, 0.4568], ["Si", 0.5, 0.3333, 0.4568], ["Si", 0.6667, 0.6667, 0.4568], ["Si", 0.8333, 0.0, 0.4568], ["Si", 0.6667, 0.1667, 0.4568], ["Si", 0.8333, 0.5, 0.4568], ["Si", 0.0, 0.8333, 0.4568], ["Si", 0.0, 0.3333, 0.4568], ["C", 1.0, 0.5, 0.4424], ["C", 0.1667, 0.8333, 0.4424], ["C", 0.0, 0.0, 0.4424], ["C", 0.1667, 0.3333, 0.4424], ["C", 0.3333, 0.6667, 0.4424], ["C", 0.3333, 0.1667, 0.4424], ["C", 0.5, 0.5, 0.4424], ["C", 0.6667, 0.8333, 0.4424], ["C", 0.5, 1.0, 0.4424], ["C", 0.6667, 0.3333, 0.4424], ["C", 0.8333, 0.6667, 0.4424], ["C", 0.8333, 0.1667, 0.4424], ["Si", 1.0, 0.5, 0.3989], ["Si", 0.1667, 0.8333, 0.3989], ["Si", 0.0, 0.0, 0.3989], ["Si", 0.1667, 0.3333, 0.3989], ["Si", 0.3333, 0.6667, 0.3989], ["Si", 0.3333, 0.1667, 0.3989], ["Si", 0.5, 0.5, 0.3989], ["Si", 0.6667, 0.8333, 0.3989], ["Si", 0.5, 1.0, 0.3989], ["Si", 0.6667, 0.3333, 0.3989], ["Si", 0.8333, 0.6667, 0.3989], ["Si", 0.8333, 0.1667, 0.3989], ["C", 0.1667, 0.6667, 0.3843], ["C", 0.3333, 0.0, 0.3843], ["C", 0.1667, 0.1667, 0.3843], ["C", 0.3333, 0.5, 0.3843], ["C", 0.5, 0.8333, 0.3843], ["C", 0.5, 0.3333, 0.3843], ["C", 0.6667, 0.6667, 0.3843], ["C", 0.8333, 0.0, 0.3843], ["C", 0.6667, 0.1667, 0.3843], ["C", 0.8333, 0.5, 0.3843], ["C", 0.0, 0.8333, 0.3843], ["C", 0.0, 0.3333, 0.3843], ["H", 0.1667, 0.6667, 0.3597], ["H", 0.3333, 0.0, 0.3597], ["H", 0.1667, 0.1667, 0.3597], ["H", 0.3333, 0.5, 0.3597], ["H", 0.5, 0.8333, 0.3597], ["H", 0.5, 0.3333, 0.3597], ["H", 0.6667, 0.6667, 0.3597], ["H", 0.8333, 0.0, 0.3597], ["H", 0.6667, 0.1667, 0.3597], ["H", 0.8333, 0.5, 0.3597], ["H", 0.0, 0.8333, 0.3597], ["H", 0.0, 0.3333, 0.3597], ["Si", 0.9966, 0.496, 0.9985], ["Si", 0.1641, 0.8319, 0.0002], ["Si", 0.9999, 0.999, 0.9995], ["Si", 0.1648, 0.331, 0.0006], ["Si", 0.3326, 0.6677, 0.0005], ["Si", 0.3329, 0.1688, 0.9988], ["Si", 0.5006, 0.4991, 0.0005], ["Si", 0.6643, 0.8333, 0.9997], ["Si", 0.4986, 0.9993, 0.9999], ["Si", 0.6643, 0.3322, 0.9994], ["Si", 0.8334, 0.6665, 0.0003], ["Si", 0.8317, 0.1642, 0.0002], ["C", 0.1656, 0.6659, 0.0141], ["C", 0.3318, 0.0006, 0.0133], ["C", 0.1657, 0.1649, 0.0141], ["C", 0.3333, 0.4999, 0.0139], ["C", 0.4993, 0.833, 0.0146], ["C", 0.4988, 0.3326, 0.0144], ["C", 0.6663, 0.6671, 0.0139], ["C", 0.8323, 0.9971, 0.0141], ["C", 0.6652, 0.1661, 0.0139], ["C", 0.8311, 0.4992, 0.014], ["C", 0.9989, 0.833, 0.0144], ["C", 0.9988, 0.3311, 0.0148], ["Si", 0.1663, 0.6664, 0.0576], ["Si", 0.333, 0.0004, 0.0574], ["Si", 0.1662, 0.166, 0.0577], ["Si", 0.3331, 0.5, 0.0578], ["Si", 0.4999, 0.8333, 0.058], ["Si", 0.4997, 0.3331, 0.0578], ["Si", 0.6667, 0.6668, 0.0578], ["Si", 0.8332, 0.9993, 0.0577], ["Si", 0.6664, 0.1669, 0.0576], ["Si", 0.8328, 0.4998, 0.0575], ["Si", 0.9997, 0.8332, 0.0579], ["Si", 0.9997, 0.333, 0.0578], ["C", 0.1667, 0.5, 0.0723], ["C", 0.3333, 0.8333, 0.0723], ["C", 0.1667, 1.0, 0.0723], ["C", 0.3333, 0.3333, 0.0723], ["C", 0.5, 0.6667, 0.0723], ["C", 0.5, 0.1667, 0.0723], ["C", 0.6667, 0.5, 0.0723], ["C", 0.8333, 0.8333, 0.0723], ["C", 0.6667, 1.0, 0.0723], ["C", 0.8333, 0.3333, 0.0723], ["C", 0.0, 0.6667, 0.0723], ["C", 0.0, 0.1667, 0.0723], ["Si", 0.1667, 0.5, 0.1159], ["Si", 0.3333, 0.8333, 0.1159], ["Si", 0.1667, 1.0, 0.1159], ["Si", 0.3333, 0.3333, 0.1159], ["Si", 0.5, 0.6667, 0.1159], ["Si", 0.5, 0.1667, 0.1159], ["Si", 0.6667, 0.5, 0.1159], ["Si", 0.8333, 0.8333, 0.1159], ["Si", 0.6667, 1.0, 0.1159], ["Si", 0.8333, 0.3333, 0.1159], ["Si", 0.0, 0.6667, 0.1159], ["Si", 0.0, 0.1667, 0.1159], ["C", 0.1667, 0.6667, 0.1304], ["C", 0.3333, 0.0, 0.1304], ["C", 0.1667, 0.1667, 0.1304], ["C", 0.3333, 0.5, 0.1304], ["C", 0.5, 0.8333, 0.1304], ["C", 0.5, 0.3333, 0.1304], ["C", 0.6667, 0.6667, 0.1304], ["C", 0.8333, 0.0, 0.1304], ["C", 0.6667, 0.1667, 0.1304], ["C", 0.8333, 0.5, 0.1304], ["C", 0.0, 0.8333, 0.1304], ["C", 0.0, 0.3333, 0.1304], ["Si", 0.1667, 0.6667, 0.1738], ["Si", 0.3333, 0.0, 0.1738], ["Si", 0.1667, 0.1667, 0.1738], ["Si", 0.3333, 0.5, 0.1738], ["Si", 0.5, 0.8333, 0.1738], ["Si", 0.5, 0.3333, 0.1738], ["Si", 0.6667, 0.6667, 0.1738], ["Si", 0.8333, 0.0, 0.1738], ["Si", 0.6667, 0.1667, 0.1738], ["Si", 0.8333, 0.5, 0.1738], ["Si", 0.0, 0.8333, 0.1738], ["Si", 0.0, 0.3333, 0.1738], ["C", 1.0, 0.5, 0.1882], ["C", 0.1667, 0.8333, 0.1882], ["C", 0.0, 0.0, 0.1882], ["C", 0.1667, 0.3333, 0.1882], ["C", 0.3333, 0.6667, 0.1882], ["C", 0.3333, 0.1667, 0.1882], ["C", 0.5, 0.5, 0.1882], ["C", 0.6667, 0.8333, 0.1882], ["C", 0.5, 1.0, 0.1882], ["C", 0.6667, 0.3333, 0.1882], ["C", 0.8333, 0.6667, 0.1882], ["C", 0.8333, 0.1667, 0.1882], ["Si", 1.0, 0.5, 0.2318], ["Si", 0.1667, 0.8333, 0.2318], ["Si", 0.0, 0.0, 0.2318], ["Si", 0.1667, 0.3333, 0.2318], ["Si", 0.3333, 0.6667, 0.2318], ["Si", 0.3333, 0.1667, 0.2318], ["Si", 0.5, 0.5, 0.2318], ["Si", 0.6667, 0.8333, 0.2318], ["Si", 0.5, 1.0, 0.2318], ["Si", 0.6667, 0.3333, 0.2318], ["Si", 0.8333, 0.6667, 0.2318], ["Si", 0.8333, 0.1667, 0.2318], ["C", 0.1667, 0.6667, 0.2463], ["C", 0.3333, 0.0, 0.2463], ["C", 0.1667, 0.1667, 0.2463], ["C", 0.3333, 0.5, 0.2463], ["C", 0.5, 0.8333, 0.2463], ["C", 0.5, 0.3333, 0.2463], ["C", 0.6667, 0.6667, 0.2463], ["C", 0.8333, 0.0, 0.2463], ["C", 0.6667, 0.1667, 0.2463], ["C", 0.8333, 0.5, 0.2463], ["C", 0.0, 0.8333, 0.2463], ["C", 0.0, 0.3333, 0.2463], ["H", 0.1667, 0.6667, 0.2709], ["H", 0.3333, 0.0, 0.2709], ["H", 0.1667, 0.1667, 0.2709], ["H", 0.3333, 0.5, 0.2709], ["H", 0.5, 0.8333, 0.2709], ["H", 0.5, 0.3333, 0.2709], ["H", 0.6667, 0.6667, 0.2709], ["H", 0.8333, 0.0, 0.2709], ["H", 0.6667, 0.1667, 0.2709], ["H", 0.8333, 0.5, 0.2709], ["H", 0.0, 0.8333, 0.2709], ["H", 0.0, 0.3333, 0.2709], ["O", 0.3216, 0.6516, 0.6672], ["Mg", 0.159, 0.6583, 0.9409], ["O", 0.8383, 0.1682, 0.6687], ["Hf", 0.2616, 0.7564, 0.7602], ["O", 0.5839, 0.7304, 0.854], ["Hf", 0.4956, 0.7269, 0.6981], ["O", 0.3136, 0.8122, 0.9057], ["O", 0.7646, 0.1035, 0.7271], ["O", 0.8321, 0.8368, 0.9114], ["O", 0.4902, 0.6602, 0.9127], ["O", 0.5436, 0.4518, 0.7912], ["O", 0.3426, 0.524, 0.7175], ["Mg", 0.8311, 0.8188, 0.6943], ["O", 0.9099, 0.9278, 0.8431], ["O", 0.1777, 0.8406, 0.6704], ["O", 0.6643, 0.9799, 0.9051], ["Mg", 0.7926, 0.4699, 0.8691], ["Mg", 0.0148, 0.6841, 0.6952], ["O", 0.6342, 0.2902, 0.8465], ["O", 0.1238, 0.3145, 0.8385], ["O", 0.1489, 0.8221, 0.9622], ["Mg", 0.8973, 0.5833, 0.7639], ["N", 0.4114, 0.8295, 0.7216], ["O", 0.5895, 0.718, 0.7919], ["O", 0.4358, 0.8806, 0.7851], ["Mg", 0.4786, 0.8181, 0.8246], ["O", 0.0126, 0.6644, 0.908], ["O", 0.9991, 0.4839, 0.8494], ["Hf", 0.6462, 0.6212, 0.8241], ["O", 0.2988, 0.1287, 0.8488], ["O", 0.8257, 0.6407, 0.8449], ["N", 0.6267, 0.7243, 0.7322], ["O", 0.6671, 0.3368, 0.6669], ["Mg", 0.1965, 0.0673, 0.7604], ["Mg", 0.8635, 0.2883, 0.7529], ["Hf", 0.5731, 0.2959, 0.7568], ["O", 0.3365, 0.1853, 0.961], ["O", 0.5056, 0.5036, 0.9619], ["O", 0.8345, 0.6643, 0.6674], ["Mg", 0.996, 0.3199, 0.9427], ["O", 0.3506, 0.357, 0.9095], ["Hf", 0.9655, 0.1405, 0.7037], ["Mg", 0.831, 0.4674, 0.9342], ["O", 0.4946, 0.9862, 0.9624], ["O", 0.8298, 0.3246, 0.8968], ["O", 0.0084, 0.5174, 0.6683], ["O", 0.5108, 0.4996, 0.6691], ["Mg", 0.1718, 0.1763, 0.9318], ["O", 0.9859, 0.2981, 0.7889], ["Hf", 0.6599, 0.1381, 0.8727], ["Mg", 0.5857, 0.9774, 0.7517], ["Hf", 0.9449, 0.1157, 0.8146], ["O", 0.0822, 0.6441, 0.7907], ["O", 0.836, 0.1567, 0.9631], ["Mg", 0.7635, 0.9081, 0.8731], ["O", 0.023, 0.3298, 0.7246], ["O", 0.4689, 0.4489, 0.8464], ["O", 0.0035, 0.9957, 0.9609], ["Hf", 0.4706, 0.5563, 0.7587], ["O", 0.1514, 0.8232, 0.8518], ["N", 0.8256, 0.1262, 0.8516], ["N", 0.1599, 0.3255, 0.6721], ["O", 0.6544, 0.3343, 0.9616], ["Hf", 0.9998, 0.3013, 0.876], ["N", 0.6739, 0.4916, 0.9088], ["O", 0.1835, 0.1842, 0.726], ["N", 0.5113, 0.4102, 0.7289], ["O", 0.9157, 0.9578, 0.7282], ["O", 0.9795, 0.9951, 0.6695], ["Hf", 0.6677, 0.6509, 0.9309], ["O", 0.7518, 0.3703, 0.7215], ["Hf", 0.3275, 0.3203, 0.6975], ["O", 0.7776, 0.0015, 0.7857], ["O", 0.5093, 0.0129, 0.6689], ["Hf", 0.0157, 0.8378, 0.93], ["Hf", 0.3818, 0.5359, 0.8751], ["O", 0.3937, 0.1715, 0.784], ["Hf", 0.1234, 0.483, 0.809], ["N", 0.9938, 0.4895, 0.9603], ["Hf", 0.5002, 0.3065, 0.9279], ["Hf", 0.3507, 0.966, 0.7027], ["Hf", 0.4604, 0.2717, 0.8254], ["Hf", 0.7947, 0.8472, 0.7636], ["O", 0.2887, 0.5648, 0.7775], ["O", 0.0418, 0.9948, 0.7921], ["O", 0.4921, 0.1468, 0.9022], ["Mg", 0.8351, 0.0105, 0.9362], ["O", 0.2976, 0.6312, 0.8435], ["O", 0.1696, 0.33, 0.9626], ["O", 0.3407, 0.1685, 0.6703], ["O", 0.8387, 0.7115, 0.7892], ["O", 0.2162, 0.9081, 0.7407], ["Mg", 0.3251, 0.4931, 0.9397], ["Hf", 0.6902, 0.4914, 0.6993], ["Hf", 0.9938, 0.8229, 0.8242], ["O", 0.8562, 0.6608, 0.7238], ["O", 0.1698, 0.0034, 0.9083], ["Hf", 0.1512, 0.6464, 0.8747], ["O", 0.3368, 0.6713, 0.9617], ["N", 0.1846, 0.4973, 0.8997], ["Mg", 0.6877, 0.1874, 0.6945], ["O", 0.1047, 0.6192, 0.7267], ["O", 0.5115, 0.1214, 0.7285], ["O", 0.762, 0.3755, 0.7781], ["O", 0.4766, 0.9736, 0.854], ["Hf", 0.1468, 0.4943, 0.6984], ["O", 0.6582, 0.8326, 0.9609], ["Hf", 0.3136, 0.9952, 0.8772], ["O", 0.668, 0.8264, 0.6684], ["O", 0.0003, 0.1797, 0.9115], ["O", 0.8336, 0.6756, 0.9614], ["Hf", 0.4919, 0.8539, 0.9312]]}, "definitions": "The barrier for holes is the channel's valence edge less the insulator's, and that for electrons is the insulator's conduction edge less the channel's. By our own rule, the glass's valence edge passes over one filled level for every 20 anions, which in oxides usually puts it 0.2 to 0.7 eV under the highest, and with nitrogen can put it further. Its conduction edge passes over up to as many empty levels that are spread over fewer than ten atoms.", "run_times": ["r²SCAN and HSE06 on the channel's crystal (8 atoms): 8 s on 16 vCPUs (Intel Xeon).", "melt, quench and vibrations of the glass with PET-MAD, 6 runs (109 atoms): 982 to 1,093 s each on 4 vCPUs (Intel Xeon).", "r²SCAN relaxation of the glass in the DFT code, 6 runs (109 atoms): 286 to 895 s each on 16 vCPUs (Intel Xeon).", "levels of the glass in the DFT code, once with HSE06 and twice with dielectric-dependent PBE0, 6 runs (109 atoms): 573 to 1,257 s each on 16 vCPUs (Intel Xeon).", "melt and quench of the insulator on the channel with PET-MAD, 10 runs (280 atoms): 1,103 to 1,906 s each on 16 vCPUs (AMD EPYC, Intel Xeon).", "r²SCAN relaxation of the stack in the DFT code, 10 runs (376 atoms): 201 to 757 s each on 16 vCPUs (Intel Xeon)."]}